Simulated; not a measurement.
{"formula": "Ga3AsTe2Se", "space_group": "Cm", "property": "Pockels effect", "method": {"name": "r²SCAN perturbation theory for χ⁽²⁾, the Raman tensors and the Born charges, and r²SCAN+rVV10 finite displacements for the vibrations at Γ, in a clamped cell at 0 K and at low optical frequency", "program": "The DFT code, with our own scripts for combining those by Veithen, Gonze and Ghosez's formula", "known_error": "In our tests on three crystals whose gaps in r²SCAN are under 1.5 eV, CdSe's r was 0.9 times the measured one, GaAs's 1.4 times, and CuCl's had the wrong sign."}, "notes": ["r is in Voigt's notation, with x along a, y along b and z normal to both. Symmetry gives the entries that aren't listed, and all change sign in the inverted crystal.", "Each largest value is over all polarisations of the light and directions of the field. The field's sense, which isn't given, is the one that makes r positive, and its parts' signs follow that.", "A field E changes the refractive index n by −n³rE/2.", "The electrons' and the ions' parts are given for the six largest entries only.", "The values leave out spin–orbit coupling.", "The remaining notes are on the crystal's structure and ground state.", "Without spin–orbit coupling, a narrow gap in r²SCAN+rVV10 of a compound of Sb, Te, Hg or Tl can be too wide as well as too narrow."], "values": {"largest_r_pm_per_V": 5.71, "largest_n3r_pm_per_V": 166, "largest_n3r_over_the_permittivity_along_the_field_pm_per_V": 13.2, "of_the_largest_r": {"light_polarised": "at θ = 56° from z and φ = 69° from x", "field": "at θ = 61° from z and φ = 64° from x", "electrons_part_pm_per_V": 5.45, "ions_part_pm_per_V": 0.26, "clamped_permittivity_along_the_field": 13.0, "vibrations_that_give_most": [{"frequency_cm-1": 44, "part_pm_per_V": 0.75, "kinetic_energy": "54% on Se, 19% on Te and 19% on Ga"}, {"frequency_cm-1": 238, "part_pm_per_V": -0.3, "kinetic_energy": "55% on As and 45% on Ga"}, {"frequency_cm-1": 136, "part_pm_per_V": 0.28, "kinetic_energy": "38% on Te, 35% on Se and 25% on Ga"}]}, "of_the_largest_n3r_over_the_permittivity": {"light_polarised": "at θ = 61° from z and φ = 73° from x", "field": "at θ = 49° from z and φ = 52° from x", "refractive_index": 3.084, "r_pm_per_V": 5.54, "electrons_part_pm_per_V": 5.25, "ions_part_pm_per_V": 0.29, "clamped_permittivity_along_the_field": 12.3, "vibrations_that_give_most": [{"frequency_cm-1": 44, "part_pm_per_V": 0.54, "kinetic_energy": "54% on Se, 19% on Te and 19% on Ga"}, {"frequency_cm-1": 136, "part_pm_per_V": 0.34, "kinetic_energy": "38% on Te, 35% on Se and 25% on Ga"}]}, "r_pm_per_V": {"r42": 4.04, "r23": 3.78, "r31": 3.53, "r53": 3.12, "r21": 2.41, "r62": 2.1, "r11": -1.65, "r33": -1.39, "r13": -0.65, "r51": -0.64}, "electrons_parts_pm_per_V": {"r42": 4.01, "r23": 3.82, "r31": 3.47, "r53": 3.4, "r21": 1.9, "r62": 2.04}, "ions_parts_pm_per_V": {"r42": 0.03, "r23": -0.03, "r31": 0.05, "r53": -0.28, "r21": 0.51, "r62": 0.06}, "refractive_indices_for_light_polarised": {"at θ = 35° from z and φ = 0° from x": 3.026, "along b": 3.11, "at θ = 55° from z and φ = 180° from x": 3.117}}, "structure": {"cell": {"a": 13.361, "b": 4.065, "c": 7.073, "beta": 99.12}, "sites": [["Ga", "2a", 0, 0, 0], ["Ga", "2a", 0.2358, 0, 0.7912], ["Ga", "2a", 0.4863, 0, 0.527], ["As", "2a", 0.4242, 0, 0.8335], ["Te", "2a", 0.6836, 0, 0.5537], ["Te", "2a", 0.9103, 0, 0.3132], ["Se", "2a", 0.1775, 0, 0.0867]], "relaxed_in": "r²SCAN+rVV10", "starting_structure": "a calculated one, made by putting other elements into a structure from the Materials Project or the Crystallography Open Database and relaxing it with the learned potential PET-OMat"}, "ground_state": {"method": "r²SCAN+rVV10", "program": "dft", "energy_above_hull_meV_per_atom": 17, "magnetic_order": "none"}, "notes_on_the_results": {"notes": ["The electrons' response keeps r²SCAN's own gap, which is about 1.0 eV on its k-mesh, though a mesh can miss the band edges. The cell is clamped, as above its acoustic resonances, so the part that a piezoelectric strain adds is left out.", "The product n³r is largest for about the same light and field as r."]}, "run_times": {"this_property": ["r²SCAN DFPT Raman tensors and χ⁽²⁾ with their ground state (7 atoms, 144 k-points, 1,183-point k-mesh for the density and further k-points of its own for the field's response): 16 min on 16 vCPUs (Intel Xeon).", "r²SCAN+rVV10 finite-difference Γ-point phonons with their ground state (7 atoms, 128 k-points): 2.2 min on 16 vCPUs (Intel Xeon).", "r²SCAN DFPT permittivity and Born charges with their ground state (7 atoms, 128 k-points, 363-point k-mesh for the density and further k-points of its own for the field's response): 33 min on 4 vCPUs (AMD EPYC 7571).", "Together these used 7.0 vCPU-hours."]}}